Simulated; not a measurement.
{"formula": "SrNi2F6", "space_group": "P-31m", "property": "refractive index and optical absorption", "method": {"name": "r²SCAN+U by independent particles, moved to HSE06's gap, without excitons, local fields, phonons or spin–orbit coupling", "program": "dft", "known_error": "We have no test on magnets, and in our tests on 54 other crystals with direct gaps over 1.2 eV, it missed the refractive index measured below the gap by 3% on average."}, "notes": ["In a magnet one shift for all transitions is crude, and those within an ion's own shell, which colour many such crystals, are missing.", "The onsets share the error of HSE06's gap. In our tests on 44 magnetic insulators of 3d metals, HSE06 missed the measured gap, mostly an edge of absorption, by 0.7 eV on average, and was usually too wide.", "Coordinates of k are in the reciprocal axes of the conventional cell.", "The remaining notes are on the crystal's structure and ground state.", "In our tests on five chlorides and bromides, the gap in r²SCAN with a U was up to 1.5 eV too narrow. We have tested no fluoride, whose gap may be several eV too narrow.", "r²SCAN+U can choose the wrong magnetic order, or give one to a crystal that really has none."], "caution": "The crystal's structure or ground state is in some doubt; see the notes after the results.", "values": {"refractive_index_at_long_wavelengths": 1.48, "electronic_permittivity": 2.19, "refractive_index_at_589_nm": 1.49, "refractive_index_at_589_nm_by_polarisation": {"across c": 1.49, "along c": 1.48}, "birefringence_at_long_wavelengths": 0.008, "birefringence_at_589_nm": 0.008, "abbe_number": 81, "onset_of_direct_absorption_at_1_per_μm_eV": 6.44, "onset_above_band_gap_eV": 0.11, "onset_of_direct_absorption_at_10_per_μm_eV": 8.31, "direct_absorption_at_589_nm_per_μm": 0, "efficiency_of_an_ideal_solar_cell_0.5_μm_thick_by_direct_absorption_percent": 0.0}, "structure": {"cell": {"a": 5.247, "c": 5.24}, "sites": [["Sr", "1a", 0, 0, 0], ["Ni", "2d", "1/3", "2/3", 0.5], ["F", "6k", 0.3637, 0, 0.2884]], "relaxed_in": "r²SCAN+U (U = 2.4 eV on Ni)", "starting_structure": "a calculated one from the Alexandria database"}, "ground_state": {"method": "r²SCAN+U", "program": "dft", "energy_above_hull_meV_per_atom": 14, "magnetic_order": "ferromagnetic", "kind_of_order_is_decided_in_this_method": false}, "notes_on_the_results": {"notes": ["Every transition is moved up by 1.11 eV, which makes the least direct gap 6.34 eV, as in HSE06. That is also its band gap, to within 0.02 eV.", "The transition across r²SCAN+U's least direct gap, at a point near k = (0.32, 0.32, 0.33), is weak: its Kane energy 2|p|²/m is 0.03 eV, as a mean over polarisations (0.00 across c and 0.08 along c). The first transition at that point whose mean Kane energy is 1 eV or more lies 2.72 eV higher.", "Some polarisation reaches 1 per μm at 6.38 eV, and at 6.46 eV all of them do, a spread of 0.08 eV. By axis, it is first reached at 6.46 eV across c and 6.38 eV along c.", "Up to 13 eV, the mean ε₂, smoothed, has peaks of 1.6 at 8.9 eV and 1.7 at 10.4 eV.", "The remaining notes are on the crystal's structure and ground state.", "The magnetic order is undecided, since the lowest states are too close to rank with confidence.", "The gap depends on the order: in r²SCAN+U and on the same k-points, another state, with opposed spins and no net moment, has a gap that is 0.07 eV wider."]}, "run_times": {"this_property": ["HSE06 single point with band energies (9 atoms, 4×4×4 k-mesh, bands at 3 k-points, spin-polarised): 32 s on 16 vCPUs (AMD EPYC).", "r²SCAN+U single point with independent-particle optics, 2 runs (9 atoms, 392 k-points, spin-polarised): 53 s (1 k-point for the optics, 33 empty bands) and 11 min (43 empty bands) on 4 vCPUs (AMD EPYC).", "Together these used 54 vCPU-minutes."]}}